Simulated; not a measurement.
{"formula": "MgZnSe2", "space_group": "P-4m2", "property": "a dopant's or impurity's charge states, levels and formation energy", "of": {"defect": "interstitial Ar"}, "series": ["Guests between the atoms in MgZnSe2 (P-4m2)", "Ar between the atoms in different crystals"], "results": {"r²SCAN+rVV10": {"method": {"name": "r²SCAN+rVV10 supercell at one k-point, searched from several starting structures in PBEsol, corrected for its size, and set against HSE06's band edges, with the energies of the states that are stable or nearly so from a larger supercell of 96 atoms", "program": "VASP 6.6.1 for the supercells and the alignment of the band edges, and our DFT code for the host's permittivities, gap in HSE06 and competing phases, with our own scripts for the search, the relaxations and the size correction", "known_error": "As it's run here, against 10 measured levels of interstitials (all in Si or Ge), this method was 0.08 eV off on average, or 7% of the gap (18% at worst), where guessing mid-gap is 27% off. Any that it didn't find in the gap (2) count as at its edge. That passed our mark. The tests of the method as it's run here weren't blind: the calculation, and our rules for which values count, were refined after results on those cases had been seen, though nothing was fitted to them. Formation energies were checked only for 8 interstitial 3d metals in Si, and were 0.43 eV (16%) from measured ones on average, and mostly too low.", "formation_energies": "They are VASP's, all lowered by 0.04 eV, which is our DFT code's difference from it on single points at a charge of 0, each with its own elements. That is because VASP's PAW files here are lighter."}, "values": {"host_band_gap_in_HSE06_eV": 2.94, "stable_charges": [2, 0], "transition_levels": [{"charges": "+2/0", "above_valence_band_eV": 0.66, "below_conduction_band_eV": 2.28}], "formation_energy_with_fermi_level_at_valence_band_top_eV": {"+2": 1.62, "+1": 2.39, "0": 2.95, "-1": 6.37}, "formation_energy_with_fermi_level_in_mid_gap_eV": 2.95, "growth_for_these_energies": {"favours_the_defect": "most", "chemical_potentials_from_elements_at_0_K_eV": {"Ar": 0.0}, "in_equilibrium_with": ["elemental Ar"]}, "capture_of_a_carrier": {"charge_before": 2, "captures": "electron", "zero_phonon_line_eV": 2.18, "relaxation_energy_eV": 1.45, "mean_phonon_energy_meV": 24, "huang_rhys_factor": 61.0, "classical_barrier_to_nonradiative_capture_eV": 0.09, "emission_peak_if_radiative_eV": 0.73, "emission_width_at_300_K_eV": 0.67}}, "bader_charges": {"method": "Bader's partition of r²SCAN+rVV10's density in our DFT code, on VASP's structures and spins, in units of e. They are usually much smaller than formal charges.", "by_the_cell's_charge": {"+2": {"guest": -0.07, "nearest_neighbours": [{"element": "Mg", "count": 2, "mean_charge": 1.65, "in_the_perfect_crystal": 1.64}, {"element": "Zn", "count": 1, "mean_charge": 0.83, "in_the_perfect_crystal": 0.85}, {"element": "Se", "count": 2, "mean_charge": -0.91, "in_the_perfect_crystal": -1.25}]}, "0": {"guest": -0.16, "nearest_neighbours": [{"element": "Mg", "count": 2, "mean_charge": 1.65, "in_the_perfect_crystal": 1.64}, {"element": "Zn", "count": 2, "mean_charge": 0.86, "in_the_perfect_crystal": 0.85}, {"element": "Se", "count": 5, "mean_charge": -1.23, "in_the_perfect_crystal": -1.25}]}}}, "second_code": {"method": "Our DFT code repeated the stable states in r²SCAN+rVV10 as single points on VASP's structures and spins, with its own PAW files and its own energies of the elements. It then searched each for a lower electronic state, with the spin free and the atoms held. The structures, the band edges, any change in a larger supercell and any hydrogen-like estimate are taken from the first calculation, so those aren't checked.", "levels_above_valence_band": {"(+2/0)": {"VASP_eV": 0.66, "dft_eV": 0.68, "difference_as_percent_of_the_gap": 0.5}}, "formation_energy_from_the_elements_in_mid_gap": {"VASP_eV": 2.99, "dft_eV": 2.95, "difference_as_percent": -1.2}, "search_by_charge": {"+2": "It found no state more than 0.05 eV lower.", "0": "It found no state more than 0.05 eV lower."}}}, "HSE06": {"method": {"name": "HSE06 supercell at one k-point, with the atoms relaxed from where r²SCAN+rVV10 left them after a search in PBEsol, and corrected for its size, with r²SCAN+rVV10's changes of energy in a larger supercell of 96 atoms", "program": "Our DFT code, after the semilocal runs in VASP 6.6.1, with our own scripts for the search, the relaxations and the size correction", "known_error": "As it's run here, against 9 measured levels of interstitials (all in Si or Ge), this method was 0.13 eV off on average, or 12% of the gap (28% at worst), where guessing mid-gap is 26% off. Any that it didn't find in the gap (2) count as at its edge. That missed our pass mark, since it lacked over a fifth of the levels. It gave no value for 1 more. The tests of the method as it's run here weren't blind: the calculation, and our rules for which values count, were refined after results on those cases had been seen, though nothing was fitted to them."}, "values": {"host_band_gap_eV": 2.94, "stable_charges": [2, 0], "transition_levels": [{"charges": "+2/0", "above_valence_band_eV": 0.75, "below_conduction_band_eV": 2.19}]}}, "DD-RSH-CAM": {"method": {"name": "DD-RSH-CAM supercell at one k-point, with the atoms relaxed from where r²SCAN+rVV10 left them after a search in PBEsol, and corrected for its size, with r²SCAN+rVV10's changes of energy in a larger supercell of 96 atoms", "program": "Our DFT code, after the semilocal runs in VASP 6.6.1, with our own scripts for the search, the relaxations and the size correction", "known_error": "As it's run here, against 9 measured levels of interstitials (all in Si or Ge), this method was 0.23 eV off on average, or 20% of the gap (54% at worst), and mostly too high, where guessing mid-gap is 26% off. Any that it didn't find in the gap (2) count as at its edge. That missed our pass mark, since it lacked over a fifth of the levels. It gave no value for 1 more. The tests of the method as it's run here weren't blind: the calculation, and our rules for which values count, were refined after results on those cases had been seen, though nothing was fitted to them."}, "values": {"host_band_gap_eV": 3.75, "stable_charges": [2, 0], "transition_levels": [{"charges": "+2/0", "above_valence_band_eV": 1.09, "below_conduction_band_eV": 2.66}]}}}, "agreement": "The functionals r²SCAN+rVV10, HSE06 and DD-RSH-CAM agree that this defect can turn positive (a donor level), and that it is stable at a charge of +2 and 0. A level counts here however deep it is, and needn't dope the crystal. The one level that can be compared is (+2/0): r²SCAN+rVV10, HSE06 and DD-RSH-CAM put it 22%, 26% and 29% of the way up their gaps, and differ by 7% of the gap. These results aren't independent: the hybrids start from r²SCAN+rVV10's structures and spins, or from each other's, and try no other charge, and r²SCAN+rVV10 takes HSE06's band edges.", "formation_energy_from_the_elements_in_mid_gap": {"about": "The guest comes from its element at 0 K, and any atom that it replaces returns to its own, so no compound limits their chemical potentials. The Fermi level is in the middle of HSE06's gap, and each method has its own lowest charge there. The elements have r²SCAN's structures and magnetic orders in each method, but for weak moments and moves worth under 0.05 eV, and any change that r²SCAN found in a larger supercell is added in each. Unless it's noted otherwise, the r²SCAN and rev-vdW-DF2 values are VASP's, shifted by our DFT code's difference from it on single points in r²SCAN. The HSE06 value comes from the same code and supercells as its levels, with no dispersion forces. The rev-vdW-DF2 value comes from single points in VASP on r²SCAN's structures and spins, at each charge within 0.5 eV of the lowest in r²SCAN. HSE06's and rev-vdW-DF2's formation energies haven't been checked against measurements.", "r²SCAN+rVV10": {"program": "VASP, shifted towards our DFT code", "charge": 0, "energy_eV": 2.95}, "HSE06": {"program": "our DFT code", "charge": 0, "energy_eV": 3.35, "by_charge_with_fermi_level_at_valence_band_top_eV": {"+2": 1.84, "0": 3.35}}, "rev-vdW-DF2": {"program": "VASP, shifted towards our DFT code", "charge": 0, "energy_eV": 2.97}, "agreement": {"on_the_sign": "they agree", "spread_eV": 0.4, "spread_as_percent_of_the_mean_size": 13}}, "explaining_quantities": {"about": "These are for the first supercell, and the charges that came out stable, except those whose energy is only an estimate. Each functional relaxes from the last one's structure, and stops once it's predicted to gain under 8 meV more (16 in r²SCAN, after its first step), so distances may be a few hundredths of an Å off its own minimum, or still the last one's. One k-point can split bonds that should be equal, by as much as 6% for a soft centre in a narrow gap, and so a splitting of that size doesn't show a real distortion. A guest's move off its site may be false too. Orbitals are Kohn–Sham ones at the supercell's one k-point, which misses the band edges, and count from that functional's own valence-band top with no correction for the cell's charge, so they aren't transition levels. The nearest atoms needn't all be bonded.", "host_band_edges_on_r²SCAN+rVV10's_structure_with_the_mean_potentials_aligned": {"r²SCAN+rVV10": {"valence_band_top_eV": 0.0, "conduction_band_bottom_eV": 2.42}, "HSE06": {"valence_band_top_eV": -0.35, "conduction_band_bottom_eV": 2.6}}, "host_static_permittivity_in_r²SCAN_principal_values": [7.8, 8.1, 8.1], "r²SCAN+rVV10": {"moments_and_shares": "within VASP's atomic spheres", "by_charge": {"+2": {"nearest_atoms_Å": {"Zn": [2.73], "Se": [2.88, 3.23], "Mg": [2.92, 3.04]}, "largest_move_of_a_host_atom_Å": 1.73, "the_cell's_moment_μB": 0, "highest_filled_orbital": {"eV": -0.23, "percent_on_the_guest": 0}, "lowest_empty_orbital": {"eV": 2.06, "percent_on_the_guest": 6}}, "0": {"nearest_atoms_Å": {"Mg": [2.51, 2.53], "Zn": [2.75, 2.76], "Se": [3.01, 3.01, 3.02, 3.03, 3.03, 3.07]}, "largest_move_of_a_host_atom_Å": 0.19, "the_cell's_moment_μB": 0, "highest_filled_orbital": {"eV": -0.16, "percent_on_the_guest": 2}, "lowest_empty_orbital": {"eV": 3.36, "percent_on_the_guest": 0}}}}, "HSE06": {"moments_and_shares": "Hirshfeld's and Voronoi's, in our DFT code", "by_charge": {"+2": {"nearest_atoms_Å": {"Zn": [2.74], "Se": [2.9, 3.24], "Mg": [2.92, 3.04]}, "largest_move_of_a_host_atom_Å": 1.76, "the_cell's_moment_μB": 0, "highest_filled_orbital": {"eV": -0.26, "percent_on_the_guest": 0}, "lowest_empty_orbital": {"eV": 2.89, "percent_on_the_guest": 6}}, "0": {"nearest_atoms_Å": {"Mg": [2.52, 2.54], "Zn": [2.76, 2.77], "Se": [2.97, 3.0, 3.0, 3.0, 3.02, 3.06]}, "largest_move_of_a_host_atom_Å": 0.17, "the_cell's_moment_μB": 0, "highest_filled_orbital": {"eV": -0.18, "percent_on_the_guest": 2}, "lowest_empty_orbital": {"eV": 3.96, "percent_on_the_guest": 1}}}}, "DD-RSH-CAM": {"moments_and_shares": "Hirshfeld's and Voronoi's, in our DFT code", "by_charge": {"+2": {"nearest_atoms_Å": {"Zn": [2.73], "Se": [2.89, 3.23], "Mg": [2.92, 3.04]}, "largest_move_of_a_host_atom_Å": 1.76, "the_cell's_moment_μB": 0, "highest_filled_orbital": {"eV": -0.27, "percent_on_the_guest": 0}, "lowest_empty_orbital": {"eV": 3.7, "percent_on_the_guest": 6}}, "0": {"nearest_atoms_Å": {"Mg": [2.52, 2.53], "Zn": [2.75, 2.76], "Se": [2.98, 3.0, 3.0, 3.0, 3.02, 3.05]}, "largest_move_of_a_host_atom_Å": 0.17, "the_cell's_moment_μB": 0, "highest_filled_orbital": {"eV": -0.2, "percent_on_the_guest": 2}, "lowest_empty_orbital": {"eV": 4.77, "percent_on_the_guest": 1}}}}}, "structure": {"host": {"relaxed_in": "r²SCAN+rVV10", "relaxed_by": "our DFT code", "cell": {"a": 4.081, "c": 5.816}, "sites": [["Mg", "1a", 0, 0, 0], ["Zn", "1c", 0.5, 0.5, 0.5], ["Se", "2g", 0, 0.5, 0.2628]], "starting_structure": "an ordered model of a disordered alloy, made by putting other elements into a structure from the Materials Project or the Crystallography Open Database and relaxing it with the learned potential PET-OMat"}, "defect_in_r²SCAN+rVV10": {"supercell_vectors_Å": [[-4.081, -8.161, -5.816], [4.081, -8.161, 5.816], [-8.161, 4.081, 5.816]], "the_16_nearest_atoms_from_the_guest_by_charge_Å": {"+2": [["Zn", 0.08, -1.79, -2.06], ["Se", -0.04, 2.88, 0.12], ["Mg", 2.07, 1.48, 1.44], ["Mg", -2.16, 1.5, 1.52], ["Se", 0.03, -3.22, -0.16], ["Se", 2.0, -0.79, 2.73], ["Se", -1.97, -0.74, 2.79], ["Se", -1.95, -0.84, -2.9], ["Mg", -2.02, -2.88, 1.38], ["Mg", 2.1, -2.88, 1.26], ["Se", 2.1, -0.96, -3.02], ["Zn", 0.05, 3.07, -2.25], ["Se", -3.94, 1.18, -0.21], ["Se", 3.96, 1.19, -0.16], ["Zn", 0.02, -0.85, 4.23], ["Zn", 4.02, -0.88, -1.46]], "0": [["Mg", -0.02, 2.11, 1.36], ["Mg", 0.0, -2.13, 1.36], ["Zn", 2.17, 0.01, -1.69], ["Zn", -2.17, -0.01, -1.71], ["Se", -0.01, -0.01, 3.01], ["Se", -2.11, -2.13, -0.25], ["Se", -2.15, 2.11, -0.25], ["Se", 2.14, -2.13, -0.25], ["Se", 2.12, 2.15, -0.25], ["Se", 0.0, -0.01, -3.07], ["Zn", 2.06, -0.01, 4.27], ["Zn", -2.06, 0.0, 4.29], ["Mg", -4.09, -2.07, 1.3], ["Mg", 4.1, 2.06, 1.31], ["Mg", 4.1, -2.05, 1.33], ["Mg", -4.13, 2.03, 1.3]]}}}, "notes": {"on all the methods": ["Where this defect is positive, the Ar atom itself probably stays neutral, and the carriers lie mostly on the host's atoms, so those levels aren't Ar's own. It wasn't tested whether the same distortion would hold them without the Ar, and no barrier to it was calculated.", "Charges from +2 to −2 were calculated, in a supercell of 48 atoms whose images lie 10.8 Å apart. There, at one mean-value k-point, away from Γ, VASP relaxed 141 defect structures with PBEsol, and then, with r²SCAN+rVV10, the best at each charge that the defect held. A relaxation stops, often at its first step in the second functional, once it is predicted to gain under 4 meV more in the first or 8 meV in the second (16 after its first step), and that gain is counted. One that runs out of steps may have up to 50 meV left. The size correction (after Kumagai and Oba) uses a static permittivity of 7.8 to 8.1 by axis. Of the structures in PBEsol, 96 began from random places, at charges of +2, +1, 0 and −1, and 19 of these came to no usable end. An earlier best structure at each such charge was also relaxed further in PBEsol, towards a tolerance of 0.2 meV. Where PBEsol left other forms near the best there, the lowest few were relaxed in r²SCAN+rVV10 too. Last, five in PBEsol began from the best structure of a nearby charge. That stage, with its finds carried to nearby charges, lowered the first supercell's own state by 0.30 eV at +2, 0.25 eV at +1 and 0.05 eV at −1. Since the first supercell's size can decide between close structures, eight more of them, at charges of +2, +1, 0 and −1, were relaxed in r²SCAN+rVV10 in a larger one too. For the charge 0 such a structure lies 0.36 eV (12% of HSE06's gap) below the earlier choice there, and 0.03 eV below it in the first supercell. It takes that one's place in both cells. A structure that was replaced didn't go on to the hybrids, in which it could be the lower.", "Only its likeliest places and some random ones were calculated, so a lower one may have been missed.", "A guest that takes a host atom's site, and leaves that atom between the others, can count as this defect too, but the search often misses such forms. The values aren't compared with those of the two as separate defects, which may cost less.", "Only the nearest neighbours are listed, so longer bonds may be left out.", "Every value leaves out spin–orbit coupling, which in r²SCAN+rVV10 narrows the host's gap by 0.12 eV (5%).", "The host was relaxed with its symmetry kept. On a coarser k-mesh that both codes took, VASP's gap with the supercell's PAW files differs from our DFT code's in HSE06 by −0.015 eV (−0.5%), and in DD-RSH-CAM by −0.023 eV (−0.6%).", "DD-RSH-CAM's share of exact exchange comes from the electronic permittivity in r²SCAN, and wasn't made self-consistent. Fitted to the screening in the random-phase approximation on r²SCAN's bands, its inverse range is 1.19 Å⁻¹.", "The search can still miss a lower structure. In 91 settled defects of a random sample, twelve further random starting structures at each charge that they held lowered the least energy at some Fermi level by over 0.1 eV in 11, in r²SCAN's first supercell. The median of those falls was 0.4 eV (17% of the gap), and the largest 1.9 eV. Counting unstable charges too, 27 of 424 states fell by over 0.1 eV. This record's search had one more round than was tested there, and how often that still misses a structure wasn't measured.", "At a charge of +2, +1 and −1, the search's last stage replaced its earlier state, for a gain of under 0.5 eV. That earlier state could still be the lower in a larger supercell or a hybrid.", "To scale any error here, 0.1 eV is 3.4% of this crystal's gap in HSE06. The tests and other runs of ours that the methods' notes cite mostly used earlier builds of the programs."], "on r²SCAN+rVV10": ["Aligned by the mean electrostatic potential, HSE06's valence-band top lies 0.35 eV below r²SCAN+rVV10's, and its conduction-band bottom 0.18 eV above r²SCAN+rVV10's, whose gap is 2.42 eV with the supercell's settings. Unless it is said below, a deep level stays put while those edges move, so its depth changes by that edge's shift.", "With r²SCAN+rVV10, VASP also relaxed the states that are stable or nearly so in a larger supercell, of 96 atoms whose images lie 14.2 Å apart, and corrected them likewise. That changed their energies by +0.03 eV at +2, +0.01 eV at +1, −0.03 eV at 0 and +0.20 eV at −1. The results include those changes, while the structures and the relaxation that follows a capture are the first cell's. Any other charge takes the change of the nearest one that was repeated, or of that one's earlier structure where the larger cell chose another. Counting from the valence-band top, and with the structures that the larger cell chose, the first cell alone gave (+2/0) at 0.69 eV.", "The level (+2/0) takes more than one electron at once (negative U), and there the charge +1 lies 0.10 eV higher. No negative state was found to be stable in the gap (though the crossing (0/−1) lies only 0.48 eV inside the conduction band).", "At a charge of 0, it has 2 Mg at 2.52 Å, 2 Zn at 2.75 Å and 5 Se at 3.02 Å. At a charge of +2, it has 1 Zn at 2.73 Å, 2 Se at 2.88 to 3.23 Å and 2 Mg at 2.92 to 3.04 Å, and one Se atom has moved 1.7 Å away from it, and two Se have formed a bond of 2.41 Å.", "At a charge of +2 the defect can capture an electron from the conduction-band bottom, which frees 2.18 eV. The atoms then move, by 8.9 amu^½ Å in mass-weighted distance, and give 1.45 eV to phonons, so the emission peaks at 0.73 eV. Of that relaxation, 0.13 eV is the correction for the cell's size, mostly for the ions' polarisation beyond it. The motion and its forces are only those within the cell. By the forces that set off that motion, the phonons' mean energy is 24 meV, and so the Huang–Rhys factor is 61. That makes the band 0.44 eV wide at half its height in the cold, and 0.67 eV at 300 K. The two states' parabolas cross 0.09 eV up, which is the classical barrier to capture without light. Any error in HSE06's gap passes into these energies. This capture is at the level (+2/+1), 0.76 eV above the valence-band top and 2.18 eV below the conduction-band bottom. That isn't among the levels above, since the state at a charge of +1 misses being stable by 0.10 eV where it comes nearest. In that state, with one unpaired electron and 72% of the atoms' spin on two Se, it has 1 Zn at 2.62 Å, 1 Mg at 2.84 Å and 2 Se at 2.86 to 3.13 Å, and one Se atom has moved 1.6 Å away from it. Stiff modes rule the phonons' mean energy, so the Huang–Rhys factor is a lower bound. In our tests of an earlier version of this method in GaN, emission peaks were 0.15 to 0.9 eV too low, or 4 to 26% of its gap.", "With the Fermi level at the valence-band top, the formation energy is 9.96 eV at a charge of −2. By these runs that charge is never stable, and in a larger cell the defect may not keep it.", "HSE06 often makes so wide a gap too narrow, by a few tenths of an eV or, in the widest, by over 2 eV, so levels may lie further from one edge or both than is given, and one just inside the true gap may be missed. The edges' error also passes into the formation energies of charged states, and of those with a shallow or localised carrier.", "The chemical potentials rest on energies at 0 K in r²SCAN+rVV10, by our DFT code, of the elements, the host and any competing phases, each relaxed within its symmetry and searched for lower magnetic states in small cells. Those phases were picked from lists of known and predicted crystals by earlier calculations and learned potentials' estimates, so one may have been missed. Unmeasured cells that seem to be only the host with a little of the guest weren't counted."], "on HSE06": ["Our DFT code then relaxed the perfect cell and five of the defect's structures in HSE06, on the same lattice but without dispersion forces. The perfect cell's atoms moved by up to 0.01 Å, which gained 0.00 eV, and the defect's structures were given the same moves beforehand. The valence-band top and the gap of 2.94 eV are HSE06's by our DFT code for the crystal's own cell, whose atoms were relaxed likewise, but on a k-mesh and with its symmetry kept. That hardly changed the gap.", "At each structure's end our DFT code searched for a lower electronic state, with the net spin free. The atoms were held in that search, so it can miss a state that is lower only once they have moved. For the states that count it found none more than 0.03 eV lower.", "With r²SCAN+rVV10, VASP also relaxed the states that are stable or nearly so in a larger supercell, of 96 atoms whose images lie 14.2 Å apart, and corrected them likewise. That changed their energies by +0.03 eV at +2, +0.01 eV at +1, −0.03 eV at 0 and +0.20 eV at −1. HSE06 wasn't run in that cell, and its energies at those charges are given the same changes. Any other charge takes the change of the nearest one that was repeated, or of that one's earlier structure where the larger cell chose another.", "As the Fermi level rises through the gap, the defect's charge goes from +2 to 0. (+2/0) lies 0.75 eV above the valence-band top and 2.19 eV below the conduction-band bottom. It takes more than one electron at once (negative U), and there the charge +1 lies 0.17 eV higher. No negative state was found to be stable in the gap.", "Counting from the valence-band top, the study from r²SCAN+rVV10's energies, in the same gap, has (+2/0) at 0.66 eV.", "At a charge of 0, it has 2 Mg at 2.53 Å, 2 Zn at 2.77 Å and 6 Se at 2.97 to 3.06 Å. At a charge of +2, it has 1 Zn at 2.74 Å, 2 Se at 2.90 to 3.24 Å and 2 Mg at 2.92 to 3.04 Å, and one Se atom has moved 1.8 Å away from it, and two Se have formed a bond of 2.38 Å.", "The defect's own relaxation in HSE06 gained 0.01 eV at +2, 0.01 eV at +1, 0.01 eV at 0, 0.01 eV at −1 and 0.01 eV at −2.", "The following capture's numbers are only for information, and aren't settled, since one of its two states isn't counted as stable. At a charge of +2 the defect can capture an electron from the conduction-band bottom, which frees 2.02 eV. The atoms then move, by 8.7 amu^½ Å in mass-weighted distance, and give 1.50 eV to phonons, so the emission peaks at 0.52 eV. Of that relaxation, 0.13 eV is the correction for the cell's size, mostly for the ions' polarisation beyond it. The motion and its forces are only those within the cell. By the forces that set off that motion, the phonons' mean energy is 25 meV, and so the Huang–Rhys factor is 61. That makes the band 0.45 eV wide at half its height in the cold, and 0.68 eV at 300 K. The two states' parabolas cross 0.05 eV up, which is the classical barrier to capture without light. Any error in HSE06's gap passes into these energies. This capture is at the level (+2/+1), 0.92 eV above the valence-band top and 2.02 eV below the conduction-band bottom. That isn't among the levels above, since the state at a charge of +1 misses being stable by 0.17 eV where it comes nearest. In that state, with one unpaired electron and 70% of the atoms' spin on two Se, it has 1 Zn at 2.62 Å, 1 Mg at 2.85 Å and 2 Se at 2.87 to 3.12 Å, and one Se atom has moved 1.6 Å away from it.", "HSE06 often makes so wide a gap too narrow, by a few tenths of an eV or, in the widest, by over 2 eV, so levels may lie further from one edge or both than is given, and one just inside the true gap may be missed."], "on DD-RSH-CAM": ["Our DFT code then relaxed the perfect cell and five of the defect's structures in DD-RSH-CAM, on the same lattice but without dispersion forces. The perfect cell's atoms moved by up to 0.02 Å, which gained 0.04 eV, and the defect's structures were given the same moves beforehand. The valence-band top and the gap of 3.75 eV are DD-RSH-CAM's by our DFT code for the crystal's own cell, whose atoms were relaxed likewise, but on a k-mesh and with its symmetry kept. That widened the gap by 0.01 eV. DD-RSH-CAM's share of exact exchange falls from 100% at short range to 19% at long range, which is the inverse of the crystal's electronic permittivity, and is half way between at 0.4 Å.", "At each structure's end our DFT code searched for a lower electronic state, with the net spin free. The atoms were held in that search, so it can miss a state that is lower only once they have moved. For the states that count it found none more than 0.03 eV lower.", "With r²SCAN+rVV10, VASP also relaxed the states that are stable or nearly so in a larger supercell, of 96 atoms whose images lie 14.2 Å apart, and corrected them likewise. That changed their energies by +0.03 eV at +2, +0.01 eV at +1, −0.03 eV at 0 and +0.20 eV at −1. DD-RSH-CAM wasn't run in that cell, and its energies at those charges are given the same changes. Any other charge takes the change of the nearest one that was repeated, or of that one's earlier structure where the larger cell chose another.", "As the Fermi level rises through the gap, the defect's charge goes from +2 to 0. (+2/0) lies 1.09 eV above the valence-band top and 2.66 eV below the conduction-band bottom. It takes more than one electron at once (negative U), and there the charge +1 lies 0.23 eV higher. No negative state was found to be stable in the gap (though the crossing (0/−1) lies only 0.42 eV inside the conduction band).", "Counting from the valence-band top, the study from r²SCAN+rVV10's energies, in HSE06's gap of 2.9 eV, has (+2/0) at 0.66 eV. That puts (+2/0) 2.28 eV below HSE06's conduction-band bottom.", "At a charge of 0, it has 2 Mg at 2.52 Å, 2 Zn at 2.75 Å and 6 Se at 2.98 to 3.05 Å. At a charge of +2, it has 1 Zn at 2.73 Å, 2 Se at 2.89 to 3.23 Å and 2 Mg at 2.92 to 3.04 Å, and one Se atom has moved 1.8 Å away from it, and two Se have formed a bond of 2.35 Å.", "The defect's own relaxation in DD-RSH-CAM gained 0.02 eV at +2, 0.02 eV at +1, 0.01 eV at 0, 0.01 eV at −1 and 0.02 eV at −2.", "The following capture's numbers are only for information, and aren't settled, since one of its two states isn't counted as stable. At a charge of +2 the defect can capture an electron from the conduction-band bottom, which frees 2.44 eV. The atoms then move, by 8.8 amu^½ Å in mass-weighted distance, and give 1.63 eV to phonons, so the emission peaks at 0.81 eV. Of that relaxation, 0.13 eV is the correction for the cell's size, mostly for the ions' polarisation beyond it. The motion and its forces are only those within the cell. By the forces that set off that motion, the phonons' mean energy is 25 meV, and so the Huang–Rhys factor is 65. That makes the band 0.48 eV wide at half its height in the cold, and 0.71 eV at 300 K. The two states' parabolas cross 0.10 eV up, which is the classical barrier to capture without light. Any error in DD-RSH-CAM's gap passes into these energies. This capture is at the level (+2/+1), 1.31 eV above the valence-band top and 2.44 eV below the conduction-band bottom. That isn't among the levels above, since the state at a charge of +1 misses being stable by 0.23 eV where it comes nearest. In that state, with one unpaired electron and 73% of the atoms' spin on two Se, it has 1 Zn at 2.62 Å, 1 Mg at 2.85 Å and 2 Se at 2.85 to 3.12 Å, and one Se atom has moved 1.6 Å away from it."]}, "run_times": ["HSE06 single point, with a search for lower states, in our DFT code, 2 runs (48 to 49 atoms): 198 to 329 s each on 8 vCPUs (AMD EPYC, Intel Xeon).", "HSE06 relaxation, with a search for lower states, in our DFT code, 7 runs (48 to 49 atoms): 113 to 664 s each on 8 vCPUs (AMD EPYC, Intel Xeon).", "HSE06 band edges of the host in our DFT code, 2 runs (4 atoms): 7 to 9 s each on 16 vCPUs (AMD EPYC).", "HSE06 relaxation of the host's own cell in our DFT code (4 atoms): 27 s on 8 vCPUs (Intel Xeon).", "DD-RSH-CAM single point, with a search for lower states, in our DFT code, 2 runs (48 to 49 atoms): 247 to 526 s each on 8 vCPUs (AMD EPYC).", "DD-RSH-CAM relaxation, with a search for lower states, in our DFT code, 7 runs (48 to 49 atoms): 201 to 566 s each on 8 vCPUs (AMD EPYC, Intel Xeon).", "DD-RSH-CAM band edges of the host in our DFT code, 2 runs (4 atoms): 10 to 18 s each on 16 vCPUs (AMD EPYC).", "DD-RSH-CAM relaxation of the host's own cell in our DFT code (4 atoms): 16 s on 8 vCPUs (Intel Xeon).", "HSE06 single point of a reference in our DFT code (1 atoms): 5 s on 8 vCPUs (AMD EPYC).", "r²SCAN+rVV10 single point, with a search for lower states, in our DFT code, 3 runs (48 to 49 atoms): 41 to 44 s each on 8 vCPUs (AMD EPYC).", "r²SCAN+rVV10 single point of a reference in our DFT code (1 atoms): 8 s on 8 vCPUs (AMD EPYC)."]}